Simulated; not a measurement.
{"formula": "Ni4GeB", "space_group": "C2/c", "property": "Bader charges", "method": {"name": "r²SCAN, with Bader's analysis of the density", "program": "our DFT code", "known_error": "In our tests on over 100 crystals, our DFT code's and VASP's mean charges of an element differed by 0.01 e in the median, and by about 0.3 e at most, in perchlorates, where our DFT code's match a calculation with all the electrons."}, "notes": ["Sites are numbered by element in the order of the structure's list, and are given only where an element's atoms differ by 0.05 e or more.", "A Bader charge is not an oxidation state: in a salt it's usually smaller, and in an alloy it also counts how the atoms share the space.", "Our own script averages the atoms' charges, and gives any maximum of the density on a bond between two like atoms of a non-metal or metalloid to those atoms.", "Electrons between the atoms, as in an electride, count as an atom's unless the density has a maximum there."], "values": {"mean_charges_e": {"Ni": 0.01, "Ge": 0.12, "B": -0.18}, "charges_of_unlike_sites_e": {"Ni1": -0.02, "Ni2": 0.05}, "mean_basin_volumes_Å3": {"Ni": 10.6, "Ge": 12.7, "B": 6.6}}, "structure": {"cell": {"a": 6.456, "b": 9.687, "c": 4.182, "beta": 109.4}, "sites": [["Ni", "8f", 0.1116, 0.1701, 0.0647], ["Ni", "8f", 0.2171, 0.4219, 0.3511], ["Ge", "4e", 0, 0.6285, 0.25], ["B", "4e", 0, 0.9973, 0.25]], "relaxed_in": "r²SCAN", "starting_structure": "a calculated one from the Alexandria database"}, "ground_state": {"method": "r²SCAN", "program": "our DFT code", "energy_above_hull_meV_per_atom": 45, "magnetic_order": "none"}, "run_times": {"this_property": ["Our DFT code, r²SCAN single point with Bader charges (12 atoms, 768 k-points): 30 s on 16 vCPUs (AMD EPYC)."]}}